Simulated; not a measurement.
{"formula": "Sr3Ti2O7", "space_group": "I4/mmm", "property": "point defect", "of": {"defect": "O vacancy", "site": ["O", "2b", 0, 0, 0.5]}, "method": {"name": "DD-RSH-CAM supercell at one k-point, with the atoms relaxed from where r²SCAN left them after a search in PBEsol, and corrected for its size, with r²SCAN's changes of energy in a larger supercell of 240 atoms", "program": "VASP 6.6.1, with our DFT code for the band gap and the permittivities, and pydefect 0.10.1 for the correction", "known_error": "Seven anion vacancies' levels were 0.2 eV from measured ones on average; those tests had no larger supercell and no relaxation in the hybrid."}, "notes": ["An element's sites are numbered in the order in which the structure lists them.", "The remaining notes are on the crystal's structure and ground state.", "The gap in r²SCAN is typically 20 to 30% too narrow, by our tests."], "caution": "Some of these results are doubtful; see the notes after them.", "structure": {"cell": {"a": 3.902, "c": 20.343}, "sites": [["Sr", "2a", 0, 0, 0], ["Sr", "4e", 0, 0, 0.1843], ["Ti", "4e", 0, 0, 0.4024], ["O", "2b", 0, 0, 0.5], ["O", "4e", 0, 0, 0.3064], ["O", "8g", 0, 0.5, 0.0961]], "relaxed_in": "r²SCAN", "starting_structure": "a measured one from the Crystallography Open Database"}, "values": {"stable_charges": null, "transition_levels": null}, "ground_state": {"method": "r²SCAN", "program": "our DFT code", "energy_above_hull_meV_per_atom": 0, "magnetic_order": "none"}, "notes_on_the_results": {"notes": ["Charges from +2 to 0 were calculated, in a supercell of 108 atoms whose images lie 11.7 Å apart. There, at one mean-value k-point, away from Γ, VASP relaxed 16 defect structures with PBEsol, and then, with r²SCAN, the best at each charge that the defect held. A relaxation stops, often at its first step in the second functional, once it is predicted to gain under 4 meV more in the first or 8 meV in the second, and that gain is counted. One that runs out of steps may have up to 50 meV left. The size correction (after Kumagai and Oba) uses a static permittivity of 28 to 183 by axis. Each of three sites of O had its own search through the charges. The numbers here are for the site O1, on which the defect costs least in r²SCAN, to within 0.1 eV, in mid-gap.", "VASP then relaxed the perfect cell and two of the defect's structures in DD-RSH-CAM, on the same lattice. The perfect cell's atoms moved by up to 0.03 Å, which gained 0.15 eV, and the defect's structures were given the same moves beforehand. The valence-band top is the perfect cell's highest level, moved by r²SCAN's step from its k-point to the true top. The gap of 4.66 eV is DD-RSH-CAM's by our DFT code on r²SCAN's structure, plus the 0.04 eV by which relaxing widened it at the cell's k-point. DD-RSH-CAM's share of exact exchange falls from 100% at short range to 20% at long range, which is the inverse of the crystal's electronic permittivity, and is half way between at 0.3 Å. Where a band edge is made of d levels whose shell isn't full, DD-RSH-CAM's gap can be far too wide: by 1 to 3 eV in the monoxides from MnO to NiO (Liu et al., 2020, J. Phys.: Condens. Matter 32, 015502). In our tests it is 0.7 eV too wide in TiO₂, whose shell is empty, and in LiCoO₂, whose cobalt has no moment, it is 6.5 eV where HSE06 gives 4.2.", "With r²SCAN, VASP also relaxed the states that are stable or nearly so in a larger supercell, of 240 atoms whose images lie 15.3 Å apart, and corrected them likewise. That changed their energies by +0.02 eV at +2. DD-RSH-CAM wasn't run in that cell, and its energies at those charges are given the same changes.", "Its levels in DD-RSH-CAM aren't settled, since at a charge of +1 a carrier has a wide orbital, which in so small a cell gains up to 0.3 eV too much by exchange with itself.", "Counting from the valence-band top, the study from r²SCAN's energies, in HSE06's gap of 3.4 eV, has (+2/+1) shallow, under 0.01 eV from the conduction-band bottom by a hydrogen-like model; (+1/0) shallow, under 0.01 eV from the conduction-band bottom by a hydrogen-like model.", "These further numbers aren't settled. By DD-RSH-CAM's own states, at +2 and +1, (+2/+1) lies 0.29 eV below the conduction-band bottom. The energy of so spread an electron depends on the cell. At its one k-point, the perfect crystal's lowest empty level lies 0.18 eV above the conduction-band bottom, and the electron gains up to 0.32 eV by exchange with itself."]}, "run_times": {"this_property": ["Our DFT code, r²SCAN DFPT permittivity and Born charges with their ground state (12 atoms, 100 k-points, further k-points of its own for the field's response): 11 s on 16 vCPUs (AMD EPYC).", "Our DFT code, RPA@r²SCAN dielectric matrix at one q-point with its ground state (12 atoms, 9 k-points, 646 empty bands, 150 eV screening cutoff): 6 s on 16 vCPUs (AMD EPYC).", "Our DFT code, DD-RSH-CAM single point (12 atoms, 64 k-points): 10 min on 16 vCPUs (Intel Xeon).", "Our DFT code, DD-RSH-CAM's screened stand-in single point with band energies (12 atoms, 64 k-points, bands at 4 k-points): 22 min on 16 vCPUs (Intel Xeon).", "Our DFT code, r²SCAN single point (12 atoms, 64 k-points): 7 s on 4 vCPUs (AMD EPYC).", "Our DFT code, HSE06 single point with band energies (12 atoms, 64 k-points, bands at 4 k-points): 12 min on 16 vCPUs (AMD EPYC).", "Our DFT code, r²SCAN single point with band energies (12 atoms, 144 k-points, bands at 4 k-points): 9 s on 4 vCPUs (AMD EPYC).", "Our DFT code, r²SCAN DFPT Γ-point phonons, permittivity and Born charges with their ground state (12 atoms, 100 k-points, further k-points of its own for the field's response): 16 s on 16 vCPUs (AMD EPYC).", "pydefect, finite-size charge corrections, 17 runs: 2 to 4 s each on 4 vCPUs (AMD EPYC), summing to 48 s.", "Its runs, timed or not, include those on the perfect crystal, and the semilocal search for the defect's structures."]}}